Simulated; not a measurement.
{"formula": "WNi9Sn2", "space_group": "P4/mmm", "property": "Bader charges", "method": {"name": "r²SCAN, with Bader's analysis of the density", "program": "our DFT code", "known_error": "In our tests on over 100 crystals, our DFT code's and VASP's mean charges of an element differed by 0.01 e in the median, and by about 0.3 e at most, in perchlorates, where our DFT code's match a calculation with all the electrons."}, "notes": ["A Bader charge is not an oxidation state: in a salt it's usually smaller, and in an alloy it also counts how the atoms share the space.", "Our own script averages the atoms' charges, and gives any maximum of the density on a bond between two like atoms of a non-metal or metalloid to those atoms.", "Electrons between the atoms, as in an electride, count as an atom's unless the density has a maximum there.", "The values leave out spin–orbit coupling."], "structure": {"cell": {"a": 3.659, "c": 10.982}, "sites": [["W", "1a", 0, 0, 0], ["Ni", "1c", 0.5, 0.5, 0], ["Ni", "2e", 0, 0.5, 0.5], ["Ni", "2h", 0.5, 0.5, 0.3272], ["Ni", "4i", 0, 0.5, 0.1558], ["Sn", "2g", 0, 0, 0.3328]], "relaxed_in": "r²SCAN", "starting_structure": "a calculated one from the Alexandria database"}, "values": {"mean_charges_e": {"W": 0.83, "Ni": -0.21, "Sn": 0.52}, "mean_basin_volumes_Å3": {"W": 13.5, "Ni": 11.5, "Sn": 15.0}}, "ground_state": {"method": "r²SCAN", "program": "our DFT code", "energy_above_hull_meV_per_atom": 33, "magnetic_order": "none"}, "run_times": {"this_property": ["Our DFT code, r²SCAN single point with Bader charges (12 atoms, 588 k-points): 1.8 min on 4 vCPUs (Intel Xeon)."]}}